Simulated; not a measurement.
{"formula": "BaAg2O4", "space_group": "I4_1/a", "property": "Seebeck coefficient against doping and temperature", "of": {"carriers": "holes"}, "method": {"name": "Boltzmann equation at a constant relaxation time, on HSE06's bands with spin–orbit coupling", "program": "The DFT code and BoltzTraP2 26.3.1", "known_error": "In our only tests with gaps over 1 eV in r²SCAN, on three oxides and TiCoSb, whose gaps reach 2.2 eV, it fell short of all 14 measured coefficients, typically by a third. Our tests had bands that were fitted to HSE06's levels at fewer k-points."}, "notes": ["Each mass is that of one parabolic band with as many holes and the same conductivity or Seebeck coefficient.", "The values without an axis are for grains of all orientations side by side.", "While one sign of carrier conducts, the coefficient depends on how the relaxation time changes with energy, and not on its length. The second set of values has scattering in proportion to the density of states, which in doped crystals missed measurements by more, nearly always falling short, and sometimes had the wrong sign.", "Doping only moves the Fermi level in the static crystal's bands, which is crude at 10²¹ per cm³. Phonon drag and polarons are left out, and whether the crystal can be so doped or so heated isn't calculated.", "The remaining notes are on the crystal's structure and ground state.", "In our tests on oxides and fluorides of Cu or Ag that is beyond divalent, the gap in r²SCAN was typically 45 to 65% narrower than HSE06's, which may itself be too wide."], "caution": "Some of these results are doubtful; see the notes after them.", "values": {"net_doping_per_cm3": [1e+18, 1e+19, 1e+20, 1e+21], "seebeck_coefficient_microvolt_per_K": {"300 K": [797, 598, 400, 205], "600 K": [861, 662, 464, 266], "900 K": [899, 700, 502, 304]}, "seebeck_coefficient_with_scattering_by_density_of_states_microvolt_per_K": {"300 K": [746, 548, 351, 169], "600 K": [853, 654, 457, 264], "900 K": [902, 704, 505, 309]}, "seebeck_coefficient_by_axis_microvolt_per_K": {"a": {"300 K": [796, 598, 400, 206], "600 K": [863, 665, 466, 269], "900 K": [900, 702, 504, 306]}, "c": {"300 K": [797, 598, 400, 204], "600 K": [857, 658, 460, 262], "900 K": [896, 697, 499, 301]}}, "conductivity_over_relaxation_time_1e18_per_ohm_m_s": {"300 K": [0.004, 0.04, 0.39, 3.5], "600 K": [0.0025, 0.025, 0.25, 2.4], "900 K": [0.0021, 0.021, 0.21, 2.0]}, "conductivity_over_relaxation_time_by_axis_1e18_per_ohm_m_s": {"a": {"300 K": [0.0036, 0.036, 0.36, 3.2], "600 K": [0.0023, 0.023, 0.23, 2.2], "900 K": [0.0019, 0.019, 0.19, 1.9]}, "c": {"300 K": [0.0046, 0.046, 0.45, 4.1], "600 K": [0.0029, 0.029, 0.28, 2.7], "900 K": [0.0023, 0.023, 0.23, 2.2]}}, "fermi_level_below_the_valence_band_top_eV": {"300 K": [-0.19, -0.13, -0.07, 0.0], "600 K": [-0.43, -0.31, -0.19, -0.06], "900 K": [-0.68, -0.5, -0.32, -0.14]}, "conductivity_mass_in_electron_masses": {"300 K": [7.1, 7.1, 7.2, 8.0], "600 K": [11, 11, 11, 12], "900 K": [14, 14, 14, 14]}, "seebeck_mass_in_electron_masses": {"300 K": [10, 10, 10, 10], "600 K": [8.6, 8.6, 8.6, 8.4], "900 K": [7.7, 7.7, 7.7, 7.6]}, "highest_power_factor_over_relaxation_time_1e10_W_per_m_K2_s": {"300 K": 15, "600 K": 17, "900 K": 18}, "doping_at_that_power_factor_per_cm3": {"300 K": 1e+21, "600 K": 1e+21, "900 K": 1e+21}, "seebeck_coefficient_at_that_power_factor_microvolt_per_K": {"300 K": 205, "600 K": 266, "900 K": 304}, "gap_of_these_bands_eV": 2.45}, "structure": {"origin_choice": 2, "cell": {"a": 6.41, "c": 10.29}, "sites": [["Ag", "8c", 0, 0, 0], ["Ba", "4b", 0, 0.25, 0.625], ["O", "16f", 0.1413, 0.0159, 0.8267]], "relaxed_in": "r²SCAN", "starting_structure": "a calculated one from the Open Quantum Materials Database"}, "ground_state": {"method": "r²SCAN", "program": "dft", "energy_above_hull_meV_per_atom": 0, "magnetic_order": "none"}, "notes_on_the_results": {"notes": ["The holes are so heavy that they may hop rather than move in bands, which the calculation assumes.", "HSE06's levels were calculated at every k-point. A rough fit to them, from r²SCAN's bands, served only to choose the first of those k-points.", "The bands have a gap of 2.45 eV, against a gap of 1.30 eV in r²SCAN with spin–orbit coupling.", "Within 0.3 eV of their top, the valence bands have maxima at a point near k = (0.51, 0.32, 0) (4 valleys), at the zone-boundary point k = (0.5, 0, 0.5) (4 valleys, 0.02 eV lower), at Γ (one valley, 0.02 eV lower), at the zone-boundary point k = (0.5, 0.5, 0) (2 valleys, 0.05 eV lower) and further off at other points. Here k is in the reciprocal axes of the conventional cell. Valleys with a barrier of under 15 meV between them count as one. Where two bands cross, the interpolation can make the crossing look like a valley.", "The sums count the calculated bands' states within 1.2 eV of the band edges, with BoltzTraP2's limit on the Fermi function's argument (fd._FD_XMAX) set to 60. For the second set, our script finds the mean squared velocity at each energy in bins of 0.005 meV, on up to eight randomly shifted k-meshes.", "BoltzTraP2 interpolated the bands from 143 k-points that symmetry leaves distinct, and misses further points near the edges by about 2 meV. As a check, the sums were repeated with those further points in the interpolation, with other random shifts. That changes the given tables of Seebeck coefficients and conductivities by 2% or less, with a coefficient's size taken as at least 86 μV/K and at most 500.", "The highest power factor is sought among the dopings of 10¹⁷ to 10²¹ per cm³ that give the coefficient the carriers' own sign, and leave the Fermi level within 0.5 eV of the gap. At 300, 600 and 900 K it is still rising at one of those limits."]}, "run_times": {"this_property": ["r²SCAN+SOC single point with band energies, 6 runs (14 atoms, 4×4×4 k-mesh): from 7 s (bands at 5 k-points) to 31 s (bands at 65 k-points) on 16 vCPUs (Intel Xeon), summing to 1.9 min.", "Gaussian-process model of a hybrid's correction to the bands, 4 runs: 1 to 2 s each on 4 vCPUs, summing to 6 s.", "HSE06+SOC single point with band energies, 3 runs (14 atoms, 16 k-points, light settings): from 90 s (bands at 12 k-points) to 2.9 min (bands at 18 k-points) on 16 vCPUs (Intel Xeon), summing to 6.0 min.", "HSE06+SOC single point with band energies, 3 runs (14 atoms, 16 k-points, light settings): from 2.5 min (bands at 9 k-points) to 21 min (bands at 86 k-points) on 16 vCPUs (Intel Xeon), summing to 42 min.", "BoltzTraP2, band interpolation and Boltzmann transport, 2 runs (14 atoms, 18 bands): 29 s (143 irreducible k-points) and 32 s (179 irreducible k-points) on 4 vCPUs (AMD EPYC).", "BoltzTraP2, band interpolation and search for valleys (14 atoms, 18 bands, 143 irreducible k-points): 3 s on 4 vCPUs (AMD EPYC).", "Together these used 13 vCPU-hours."]}}